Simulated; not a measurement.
{"formula": "Y2MgPd3Al4", "space_group": "P-4m2", "property": "optical response and colour of a metal", "method": {"name": "r²SCAN", "program": "dft", "known_error": "In our tests on 21 metals, its reflectance near 633 nm missed the measured one by 4 percentage points in the median, but by 19 to 28 in copper, TiN and AuAl₂, and in an earlier test by 38 in VN."}, "notes": ["The spectrum is that of independent particles, without local fields or spin–orbit coupling. The free electrons' damping isn't calculated, but taken as 0.1 eV. The transitions between bands are smeared by 0.1 eV, and their lifetimes, which would smooth peaks and dips, are left out.", "A reflectance is a flat surface's at normal incidence, and the colour is that of its mirror reflection in daylight. They and ε are means over polarisations. The film is free-standing and has that mean ε, and the sunlight is AM1.5G. The sphere is far smaller than the wavelength, and a value for a range is a mean over photon energy.", "The lowest plasmon is taken as the first energy at which ε₁ rises through zero with an ε₂ under 2, or under 5 if that zero is sharp. The strongest peak of energy loss can lie far higher. Over 8 eV ε₁ often grazes zero, so the plasmon can be many eV wide, and another zero could have counted. Its energy hasn't been tested against measurement."], "values": {"unscreened_plasma_energy_of_free_electrons_eV": 5.04, "least_unscreened_plasma_energy_over_polarisations_eV": 2.95, "polarisation_of_plasmon_and_onset": "across c", "lowest_plasmon_eV": 14.22, "interband_onset_eV": null, "reflectance_percent": {"450 nm": 40, "550 nm": 57, "633 nm": 69, "650 nm": 70}, "permittivity_at_633_nm": {"ε1": -9.6, "ε2": 8.6}, "interband_ε2": {"0.5 eV": 92, "0.75 eV": 49, "1 eV": 28, "1.25 eV": 22, "1.5 eV": 14, "2 eV": 7.8, "3 eV": 7.3, "5 eV": 6.2}, "plasmonic_quality_−ε1/ε2_at_633_nm": 1.1, "colour_CIELAB": {"L*": 80, "a*": 6, "b*": 18, "C*": 19}, "sunlight_absorbed_by_an_opaque_piece_percent": 32, "daylight_through_a_10_nm_film_percent": 48, "width_of_hyperbolic_range_eV": 0.0, "absorption_of_a_small_sphere_in_water_um2_per_um3": {"400 to 700 nm": 30, "700 to 1350 nm": 4.1}, "mean_interband_ε2_from_800_to_2500_nm": 36}, "structure": {"cell": {"a": 4.132, "c": 11.175}, "sites": [["Y", "2g", 0, 0.5, 0.264], ["Mg", "1a", 0, 0, 0], ["Pd", "1b", 0.5, 0.5, 0], ["Pd", "2g", 0, 0.5, 0.6296], ["Al", "1c", 0.5, 0.5, 0.5], ["Al", "1d", 0, 0, 0.5], ["Al", "2g", 0, 0.5, 0.8493]], "relaxed_in": "r²SCAN", "starting_structure": "a calculated one from the Alexandria database"}, "ground_state": {"method": "r²SCAN", "program": "dft", "energy_above_hull_meV_per_atom": 92, "magnetic_order": "none"}, "notes_on_the_results": {"notes": ["The free electrons' plasma energy is 5.04 eV (5.8 across c and 3.0 along c). The plasmon is given for light polarised across c, where the crystal conducts best. That polarisation's ε₁ first rises through zero at 3.24 eV, but with an ε₂ of 6.9 that is too damped to count as a plasmon. The lowest zero that is sharp, or has little loss, is the plasmon at 14.22 eV.", "Up to 8 eV, the mean ε₂ of the transitions between bands has a local peak of 10 at 3.8 eV. For light polarised across c, the ε₂ of the transitions between bands is already over 1 at 0.3 eV, the lowest energy that is looked at, so no onset is given. A clear window, in which it stays under 1 just above the plasmon, is looked for only where the plasmon lies under 5 eV.", "Between 0.5 and 5 eV, a small sphere of it in water absorbs with its most prominent peak at 2.36 eV, where its cross-section for each volume is 41 μm² per μm³ and ε is −3.1 + 6.2i for the polarisation that absorbs most. By 5 eV that cross-section has risen further, to 83. The sphere's plasmon needs ε₁ near −3.5 and a small ε₂.", "From 2.65 eV to 3.23 eV, ε₁ is negative for one polarisation and positive for another, and that is the widest of several such stretches. But to count as hyperbolic it has to be larger in size than ε₂ in both, and no such range is 0.05 eV wide. Within that stretch it comes nearest at 2.90 eV, where ε is −1.3 + 7.5i across c and 1.4 + 7.5i along c."]}, "run_times": {"this_property": ["r²SCAN single point with independent-particle optics (10 atoms, 324 k-points, 162-point k-mesh for the optics, 134 bands, k·p interpolation between the k-points): 67 s on 4 vCPUs (AMD EPYC)."]}}